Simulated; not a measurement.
{"formula": "BePuO4(OH)", "space_group": "C2/c", "property": "effective masses", "method": {"name": "r²SCAN without spin–orbit coupling or phonons, as the bare bands' conductivity masses, averaged over each edge's carriers at 300 K", "program": "The DFT code and BoltzTraP2 26.3.1"}, "notes": ["A carrier's mass is the harmonic mean over directions.", "The distance to the next band is the least at one k-point, among the states within 0.1 eV of the edge.", "The moments are held in their order, which a real crystal may have lost at 300 K. Another order, even of nearly the same energy, can halve or double a heavy mass.", "Values are capped at 50 mₑ. A heavier mass is only rough, and the interpolation's noise can make it far too light.", "In reality an actinide's 5f bands are much changed by spin–orbit coupling and by correlation, which are left out, so the figures for any edge that is made of them are only a rough guide.", "Coordinates of k are in the reciprocal axes of the conventional cell.", "The remaining notes are on the crystal's structure and ground state.", "A partly filled 5f shell has several states in r²SCAN, and a calculation can end in one that is up to 0.1 eV per atom above the lowest, with another gap and another ranking of the magnetic orders.", "r²SCAN puts the filled 5f levels of plutonium too high and the empty ones too low, so the real gap may be much wider than r²SCAN's, as it was by 1.5 to 2 eV in our tests of three dioxides.", "With spin–orbit coupling a gap in r²SCAN is usually too narrow, so it needn't be nearer the real one than the gap without.", "r²SCAN can choose the wrong magnetic order, or give one to a crystal that really has none."], "caution": "Some of these results are doubtful; see the notes after them.", "structure": {"cell": {"a": 7.632, "b": 7.241, "c": 7.555, "beta": 113.14}, "sites": [["Be", "4e", 0, 0.1148, 0.25], ["Pu", "4c", 0.25, 0.25, 0], ["O", "4e", 0, 0.6266, 0.25], ["O", "8f", 0.1061, 0.2532, 0.1555], ["O", "8f", 0.1566, 0.0131, 0.9152], ["H", "4e", 0, 0.4923, 0.25]], "relaxed_in": "r²SCAN", "starting_structure": "a calculated one from the Alexandria database"}, "values": {"electron_mass_mₑ": 8.0, "electron_masses_by_direction_mₑ": {"along a": 4.9, "along b": 6.2, "normal to the ab plane": "over 50"}, "electron_density_of_states_mass_mₑ": 8.5, "effective_density_of_conduction_states_at_300_K_per_cm3": 6.2e+20, "conduction_bottom_at": "Γ", "distance_to_the_next_conduction_band_of_its_spin_eV": 0.02, "hole_mass_mₑ": 3.4, "hole_masses_by_direction_mₑ": {"at 6° from c": 2.0, "along b": 3.5, "at 6° from the normal to the bc plane": 9.0}, "hole_density_of_states_mass_mₑ": 5.9, "effective_density_of_valence_states_at_300_K_per_cm3": 3.6e+20, "valence_top_at": "near k = (0.14, 0.33, 0)", "distance_to_the_next_valence_band_of_its_spin_eV": 0.11}, "ground_state": {"method": "r²SCAN", "program": "dft", "energy_above_hull_meV_per_atom": 159, "magnetic_order": "antiferromagnetic"}, "notes_on_the_results": {"notes": ["Electrons, whose edge lies at Γ: 4.89 mₑ along a, 6.20 along b and 110 normal to the ab plane, with a harmonic mean of 8.00. Their density-of-states mass, with all bands and valleys, is 8.46 mₑ. At the edge's own wavevector, the next band of its spin lies 0.06 eV higher. Among the states within 0.1 eV of the edge, that vertical distance falls to about 0.02 eV.", "The valence band comes within 0.02 eV of its top at a point near k = (0.14, 0.33, 0) too.", "HSE06 puts the valence top at zone-boundary point k = (0.5, 0.5, 0), so the holes' masses may differ from these.", "The gap of these bands, 1.75 eV, is well under HSE06's, 2.94, so their edges may be other states than the real ones, or have other shapes.", "The remaining notes are on the crystal's structure and ground state.", "The ground state's moments on plutonium are the spins alone, without the orbital moments that spin–orbit coupling brings. The real moments on plutonium, and their order, may be quite different, or they may vanish."], "on_the_method": {"known_error": "We have no test on magnets or on bands as narrow as its electrons' and holes', whose masses depend strongly on the functional, and whose real carriers often hop as small polarons."}}, "run_times": {"this_property": ["r²SCAN single point with band energies, 6 runs (16 atoms, 243 k-points, spin-polarised): from 36 s (bands at 292 k-points) to 84 s (bands at 320 k-points) on 16 vCPUs, summing to 6.0 min.", "BoltzTraP2, band interpolation and Boltzmann transport (16 atoms, 20 bands, 616 irreducible k-points): 26 s on 4 vCPUs (AMD EPYC).", "Together these used 97 vCPU-minutes."]}}